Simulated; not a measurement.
{"formula": "Ba2MgGa3Al4", "space_group": "P-4m2", "property": "optical response and colour of a metal", "method": {"name": "r²SCAN", "program": "dft", "known_error": "In our tests on 21 metals, its reflectance near 633 nm missed the measured one by 4 percentage points in the median, but by 19 to 28 in copper, TiN and AuAl₂, and in an earlier test by 38 in VN."}, "notes": ["The spectrum is that of independent particles, without local fields or spin–orbit coupling. The free electrons' damping isn't calculated, but taken as 0.1 eV. The transitions between bands are smeared by 0.1 eV, and their lifetimes, which would smooth peaks and dips, are left out.", "A reflectance is a flat surface's at normal incidence, and the colour is that of its mirror reflection in daylight. They and ε are means over polarisations. The film is free-standing and has that mean ε, and the sunlight is AM1.5G. The sphere is far smaller than the wavelength, and a value for a range is a mean over photon energy.", "The lowest plasmon is taken as the first energy at which ε₁ rises through zero with an ε₂ under 2, or under 5 if that zero is sharp. The strongest peak of energy loss can lie far higher. Over 8 eV ε₁ often grazes zero, so the plasmon can be many eV wide, and another zero could have counted. Its energy hasn't been tested against measurement."], "values": {"unscreened_plasma_energy_of_free_electrons_eV": 3.27, "least_unscreened_plasma_energy_over_polarisations_eV": 1.49, "polarisation_of_plasmon_and_onset": "across c", "lowest_plasmon_eV": 11.84, "interband_onset_eV": null, "reflectance_percent": {"450 nm": 61, "550 nm": 59, "633 nm": 59, "650 nm": 58}, "permittivity_at_633_nm": {"ε1": 3.5, "ε2": 31}, "interband_ε2": {"0.5 eV": 51, "0.75 eV": 37, "1 eV": 30, "1.25 eV": 22, "1.5 eV": 23, "2 eV": 30, "3 eV": 18, "5 eV": 4.7}, "colour_CIELAB": {"L*": 81, "a*": 1, "b*": -2, "C*": 2}, "sunlight_absorbed_by_an_opaque_piece_percent": 41, "daylight_through_a_10_nm_film_percent": 16, "width_of_hyperbolic_range_eV": 0.0, "absorption_of_a_small_sphere_in_water_um2_per_um3": {"400 to 700 nm": 11, "700 to 1350 nm": 4.8}, "mean_interband_ε2_from_800_to_2500_nm": 31}, "structure": {"cell": {"a": 4.547, "c": 11.352}, "sites": [["Ba", "2g", 0, 0.5, 0.258], ["Mg", "1a", 0, 0, 0], ["Ga", "1b", 0.5, 0.5, 0], ["Ga", "2g", 0, 0.5, 0.6277], ["Al", "1c", 0.5, 0.5, 0.5], ["Al", "1d", 0, 0, 0.5], ["Al", "2g", 0, 0.5, 0.8614]], "relaxed_in": "r²SCAN", "starting_structure": "a calculated one from the Alexandria database"}, "ground_state": {"method": "r²SCAN", "program": "dft", "energy_above_hull_meV_per_atom": 36, "magnetic_order": "none"}, "notes_on_the_results": {"notes": ["The free electrons' plasma energy is 3.27 eV (3.9 across c and 1.5 along c). The plasmon is given for light polarised across c, where the crystal conducts best. That polarisation's ε₁ first rises through zero at 1.17 eV, but with an ε₂ of 19 that is too damped to count as a plasmon. The lowest zero that is sharp, or has little loss, is the plasmon at 11.84 eV.", "Up to 8 eV, the mean ε₂ of the transitions between bands has a local peak of 31 at 1.9 eV. For light polarised across c, the ε₂ of the transitions between bands is already over 1 at 0.3 eV, the lowest energy that is looked at, so no onset is given. A clear window, in which it stays under 1 just above the plasmon, is looked for only where the plasmon lies under 5 eV.", "At 633 nm, depending on the polarisation, it reflects 60% across c and 56% along c, a contrast of 4 points.", "The absorption of a small sphere of it in water has no strong, clear peak between 0.5 and 5 eV, but rises to 96 μm² per μm³ by 5 eV. The sphere's plasmon needs ε₁ near −3.5 and a small ε₂.", "From 0.3 eV, the lowest energy that is looked at, to 1.16 eV, ε₁ is negative for one polarisation and positive for another, and that is the widest of several such stretches. But to count as hyperbolic it has to be larger in size than ε₂ in both, and no such range is 0.05 eV wide. Within that stretch it comes nearest at 0.30 eV, where ε is −119 + 121i across c and 44 + 38i along c."]}, "run_times": {"this_property": ["r²SCAN single point with independent-particle optics (10 atoms, 256 k-points, 128-point k-mesh for the optics, 117 bands, k·p interpolation between the k-points): 86 s on 4 vCPUs (AMD EPYC)."]}}